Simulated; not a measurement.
{"material": "amorphous SiO₂/largely crystalline HfO₂ with an oxide layer of 75% Pr and 25% P", "family": "dipole layers between amorphous silica and largely crystalline hafnia", "design": {"dopant": "Pr", "codopant": "P", "share": 25}, "added_cations_1e14_per_cm2": {"P": 1.81, "Pr": 5.44}, "method": "Learned potentials made this structure. NEP89 quenched the two films, and PET-MAD relaxed them, and then, with every mass set to 25 u, melted the middle of the stack at 5000 K, held it at 3200 K for 4.5 ps, cooled it to 1400 K in 9 ps and then to 100 K, and relaxed it. r²SCAN in our DFT code at 500 eV (PAW, Γ point, dipole correction) then relaxed it for up to 12 steps, towards 0.12 eV/Å. Atoms tagged 0 stayed where the potentials put them, and those tagged 2 moved as one body. The undoped stacks' and crystalline oxides' values were calculated beforehand in our DFT code, with the same PAW files. A threshold shift is the vacuum step of a blank, which is the same stack with a layer of HfO₂, less this stack's. The learned potential is poor for open 4f shells, so it melted La in place of Pr, and only the DFT relaxation tells the two apart. There Pr is trivalent, with its 4f electrons held in the core, so their levels are left out of the gap. In trials with P alone, no chain of bonds joined the silica to the hafnia in 3 of 16 cells. The shift of such a cell is that of two separate faces with the oxide between them, and not of a bonded gate stack.", "check_against_measurements": "This method missed its check: for six elements, differences between mean shifts were 0.32 V off, where 0.25 was allowed and predicting no change gives 0.44. That supports a large change's direction, and not its size. The other quantities are unchecked. No measured shift was compared for P. No measured shift was compared for Pr.", "limits": "There is no silicon channel, gate metal or fixed charge, and the layer was put at the interface by hand. The potentials have no explicit long-range electrostatics. PET-MAD's energies favour large dipoles more than r²SCAN's do, so it probably exaggerates differences between layers. The slab's free faces can set its gap. The melt's height is fixed by an assumed volume for each oxide, which the added thickness mostly repeats.", "note": "This is one small glass. Its step scatters from glass to glass by 0.6 to 1.2 V, depending on the layer, so only the mean of many is a prediction. A state's shares are as our DFT code divides it among the atoms, and another division would give other shares.", "caution": "Some of these results are doubtful; see the notes after them.", "zero_of_the_shifts": "The blank only adds HfO₂ to HfO₂, which should shift nothing, yet its vacuum step lies 0.26 ± 0.05 V from that of the stack with no layer, for an unknown cause. So the zero of these shifts is unsure by about that much, and those from the blank were mostly more negative than the measured ones.", "threshold_shift_of_all_cells_V": {"mean": -0.484, "standard_error": 0.085, "cells": 127, "mean_from_the_stack_with_no_layer": -0.223}, "r2SCAN": {"vacuum_step_hafnia_less_silica_eV": -0.994, "slab_gap_eV": 4.576, "highest_filled_state_shares": {"Si": 0.0, "O": 0.95, "Hf": 0.04, "Pr": 0.0, "P": 0.0}, "lowest_empty_state_shares": {"Si": 0.0, "O": 0.42, "Hf": 0.56, "Pr": 0.02, "P": 0.0}, "threshold_shift_V": -0.79, "largest_force_left_eV_per_angstrom": 0.057, "dopants": {"P": {"effective_coordination_number": 3.94, "oxygen_bond_angstrom": 1.539, "share_of_its_oxygens_on_Si": 0.12, "share_of_its_oxygens_on_Hf": 0.5}, "Pr": {"effective_coordination_number": 5.43, "oxygen_bond_angstrom": 2.412, "share_of_its_oxygens_on_Si": 0.52, "share_of_its_oxygens_on_Hf": 0.45}}, "Si_O_Si_bridges": 40, "oxygens_on_one_Si": 16, "O_O_bonds": 0}, "structure_from_the_learned_potentials": {"cell_angstrom": [10.5, 10.5, 30.0], "elements": "Si Si Si O O Si O Si O O O O O Si O Si O Si O O O Si O O Si O O O O O Si Si Si O Si Si O Si O O O O Si O Si O O O O O Si Si O O O Si Si O O O Si O O Si O O O O O O O O O O Hf O Hf Hf Hf O O Hf O O O O O O Hf Hf O Hf Hf O O Hf Hf O O Hf Hf Hf O O O Hf O Hf O Hf Hf O O O O O Hf O O Hf O O O O O O O O O O Hf O O O O O Hf O O Hf O O O Hf Pr O O O O Pr O O Pr P Pr P O O O Pr Pr O O O O O", "tags": "0111111110000101010111011111001000110011111001111100000000010000100101112111222211211221122121221212212121112212111211221111212112112221212222211111111111111111111111", "positions_angstrom": [[6.223, 4.49, 6.694], [6.821, 4.83, 9.647], [8.722, 3.445, 11.277], [6.902, 10.32, 16.297], [6.44, 8.846, 10.65], [3.134, 7.794, 11.515], [0.747, 4.955, 9.787], [1.365, 9.563, 15.512], [2.521, 6.375, 11.836], [4.187, 0.811, 6.044], [7.568, 8.087, 6.145], [6.368, 3.982, 8.222], [7.666, 4.291, 5.946], [3.799, 9.695, 13.643], [9.73, 7.758, 7.626], [5.397, 9.793, 16.102], [4.166, 2.169, 8.238], [8.86, 0.544, 11.823], [9.373, 4.705, 7.881], [4.877, 5.012, 17.153], [3.199, 0.441, 12.832], [3.179, 1.302, 11.447], [4.89, 8.663, 6.499], [2.976, 2.818, 11.789], [9.317, 8.892, 13.854], [5.666, 5.921, 10.157], [7.631, 0.565, 10.777], [9.508, 4.664, 11.989], [3.679, 10.112, 8.337], [10.27, 10.38, 7.354], [7.118, 10.016, 9.649], [9.988, 9.17, 8.368], [6.169, 7.696, 6.954], [6.127, 0.39, 8.519], [5.637, 7.551, 9.967], [8.987, 3.694, 17.023], [9.416, 6.224, 5.597], [9.2, 7.764, 6.092], [9.522, 2.999, 9.935], [4.061, 7.87, 10.176], [1.627, 0.44, 16.364], [10.191, 10.386, 11.107], [1.134, 9.909, 10.472], [8.571, 9.499, 9.045], [10.389, 3.931, 8.893], [4.095, 8.437, 12.687], [8.866, 2.128, 12.304], [8.09, 5.829, 9.685], [1.829, 8.784, 11.382], [8.523, 10.272, 13.23], [9.216, 4.729, 6.25], [3.746, 9.859, 6.717], [6.428, 7.874, 8.578], [5.076, 3.48, 6.089], [2.205, 9.547, 6.176], [0.645, 10.102, 6.021], [0.906, 2.618, 6.351], [0.977, 9.071, 8.988], [0.717, 1.18, 5.549], [7.159, 3.72, 10.831], [3.995, 2.358, 6.618], [5.842, 6.102, 6.656], [2.51, 2.918, 6.225], [4.596, 0.791, 9.0], [4.529, 0.927, 10.599], [0.59, 2.769, 7.971], [10.373, 3.712, 5.674], [1.999, 0.753, 10.444], [10.183, 8.895, 5.326], [8.522, 8.23, 15.08], [2.829, 5.994, 18.964], [4.371, 0.119, 17.082], [9.771, 4.691, 22.852], [8.168, 3.32, 20.702], [7.967, 4.856, 19.385], [5.247, 8.186, 16.271], [1.022, 0.556, 23.145], [6.271, 8.464, 24.242], [2.767, 3.218, 24.244], [6.271, 9.938, 22.853], [8.22, 2.373, 16.591], [9.818, 2.072, 20.498], [6.27, 1.966, 22.66], [2.832, 0.844, 18.92], [4.538, 6.058, 20.928], [4.519, 1.921, 24.617], [1.021, 1.926, 24.617], [4.447, 0.801, 20.965], [6.276, 2.232, 20.566], [9.771, 3.22, 24.245], [2.772, 9.941, 22.859], [9.693, 7.492, 20.539], [6.268, 3.217, 24.244], [1.001, 3.338, 20.442], [1.021, 7.174, 24.618], [9.774, 8.469, 24.246], [4.608, 4.748, 19.253], [2.771, 1.968, 22.659], [6.31, 3.629, 19.075], [4.52, 0.554, 23.144], [4.518, 5.803, 23.138], [7.911, 10.092, 19.403], [6.274, 7.215, 22.655], [4.529, 2.735, 16.067], [8.017, 1.922, 24.616], [4.547, 10.026, 19.28], [8.012, 0.838, 21.046], [2.734, 2.132, 20.521], [8.022, 7.172, 24.611], [1.02, 5.808, 23.142], [6.242, 7.507, 20.581], [1.017, 4.368, 24.671], [6.342, 6.178, 19.049], [9.759, 3.542, 18.495], [4.44, 3.33, 20.726], [4.519, 4.363, 24.666], [1.026, 4.898, 19.184], [1.026, 0.876, 20.993], [9.777, 1.971, 22.661], [2.772, 8.467, 24.244], [8.11, 5.043, 17.282], [4.522, 8.622, 20.813], [6.292, 4.068, 15.131], [7.984, 8.665, 20.882], [8.019, 4.364, 24.667], [7.99, 6.11, 21.02], [9.773, 9.941, 22.858], [3.1, 8.597, 18.741], [6.278, 8.829, 18.896], [6.27, 4.688, 22.852], [2.797, 7.434, 20.488], [9.802, 5.998, 19.185], [4.522, 7.17, 24.611], [2.77, 7.218, 22.658], [9.781, 7.22, 22.658], [1.145, 5.998, 20.954], [8.02, 5.803, 23.14], [0.966, 8.464, 20.456], [2.768, 4.691, 22.856], [8.02, 0.553, 23.144], [4.523, 9.611, 24.669], [8.019, 9.613, 24.67], [1.023, 9.617, 24.674], [3.007, 1.844, 17.08], [9.781, 6.694, 10.743], [9.549, 0.775, 18.992], [5.062, 10.259, 14.518], [3.926, 5.068, 14.966], [9.584, 7.902, 12.631], [3.166, 6.961, 16.585], [1.287, 5.14, 14.525], [1.255, 5.262, 17.042], [7.559, 7.49, 16.912], [4.924, 4.259, 15.765], [1.554, 4.449, 12.221], [1.016, 4.383, 15.788], [1.187, 8.383, 16.599], [2.935, 3.341, 18.602], [9.169, 8.586, 18.649], [7.054, 1.728, 14.926], [0.888, 9.8, 18.575], [1.792, 3.077, 15.962], [6.248, 0.834, 19.137], [2.761, 9.124, 14.761], [10.005, 4.0, 15.772], [0.181, 9.646, 14.434]]}, "structure_after_r2SCAN": {"cell_angstrom": [10.5, 10.5, 30.0], "elements": "Si Si Si O O Si O Si O O O O O Si O Si O Si O O O Si O O Si O O O O O Si Si Si O Si Si O Si O O O O Si O Si O O O O O Si Si O O O Si Si O O O Si O O Si O O O O O O O O O O Hf O Hf Hf Hf O O Hf O O O O O O Hf Hf O Hf Hf O O Hf Hf O O Hf Hf Hf O O O Hf O Hf O Hf Hf O O O O O Hf O O Hf O O O O O O O O O O Hf O O O O O Hf O O Hf O O O Hf Pr O O O O Pr O O Pr P Pr P O O O Pr Pr O O O O O", "tags": "0111111110000101010111011111001000110011111001111100000000010000100101112111222211211221122121221212212121112212111211221111212112112221212222211111111111111111111111", "positions_angstrom": [[6.223, 4.49, 6.694], [6.798, 4.846, 9.64], [8.719, 3.469, 11.27], [6.929, 9.941, 16.228], [6.367, 8.864, 10.632], [3.092, 7.748, 11.359], [0.805, 4.927, 9.738], [1.37, 9.292, 15.264], [2.406, 6.366, 11.667], [4.187, 0.811, 6.044], [7.568, 8.087, 6.145], [6.368, 3.982, 8.222], [7.666, 4.291, 5.946], [3.863, 9.498, 13.498], [9.73, 7.758, 7.626], [5.43, 9.447, 15.939], [4.166, 2.169, 8.238], [8.856, 0.568, 11.792], [9.373, 4.705, 7.881], [4.848, 4.7, 16.846], [3.273, 0.314, 12.798], [3.225, 1.244, 11.461], [4.89, 8.663, 6.499], [3.066, 2.745, 11.861], [9.277, 8.806, 13.658], [5.64, 5.929, 10.164], [7.618, 0.556, 10.767], [9.556, 4.683, 11.923], [3.679, 10.112, 8.337], [10.27, 10.38, 7.354], [7.1, 10.007, 9.638], [9.988, 9.17, 8.368], [6.169, 7.696, 6.954], [6.127, 0.39, 8.519], [5.599, 7.554, 9.94], [8.963, 3.394, 16.736], [9.416, 6.224, 5.597], [9.2, 7.764, 6.092], [9.524, 3.006, 9.931], [3.997, 7.833, 10.008], [1.598, 0.159, 16.134], [10.212, 10.469, 11.087], [1.134, 9.934, 10.463], [8.571, 9.499, 9.045], [10.389, 3.931, 8.893], [4.152, 8.28, 12.497], [8.839, 2.145, 12.284], [8.046, 5.848, 9.612], [1.842, 8.811, 11.359], [8.508, 10.28, 13.198], [9.216, 4.729, 6.25], [3.746, 9.859, 6.717], [6.428, 7.874, 8.578], [5.076, 3.48, 6.089], [2.205, 9.547, 6.176], [0.645, 10.102, 6.021], [0.906, 2.618, 6.351], [0.977, 9.071, 8.988], [0.717, 1.18, 5.549], [7.164, 3.75, 10.824], [3.995, 2.358, 6.618], [5.842, 6.102, 6.656], [2.51, 2.918, 6.225], [4.596, 0.791, 9.0], [4.566, 0.908, 10.596], [0.59, 2.769, 7.971], [10.373, 3.712, 5.674], [2.034, 0.758, 10.435], [10.183, 8.895, 5.326], [8.534, 8.035, 14.832], [2.804, 5.696, 18.637], [4.355, -0.197, 16.828], [9.73, 4.394, 22.532], [8.141, 3.028, 20.394], [7.933, 4.561, 19.084], [5.237, 7.841, 16.034], [0.981, 0.259, 22.824], [6.23, 8.168, 23.921], [2.726, 2.921, 23.924], [6.23, 9.641, 22.532], [8.174, 2.073, 16.382], [9.782, 1.764, 20.18], [6.23, 1.669, 22.339], [2.774, 0.533, 18.628], [4.506, 5.761, 20.608], [4.478, 1.624, 24.297], [0.98, 1.629, 24.297], [4.398, 0.504, 20.665], [6.242, 1.941, 20.254], [9.73, 2.923, 23.924], [2.731, 9.644, 22.538], [9.621, 7.219, 20.22], [6.227, 2.92, 23.923], [0.967, 3.026, 20.134], [0.98, 6.877, 24.297], [9.733, 8.172, 23.926], [4.576, 4.446, 18.943], [2.73, 1.672, 22.338], [6.28, 3.335, 18.774], [4.48, 0.258, 22.823], [4.478, 5.506, 22.817], [7.852, 9.824, 19.034], [6.233, 6.918, 22.335], [4.522, 2.421, 15.763], [7.976, 1.625, 24.295], [4.485, 9.722, 19.002], [7.97, 0.54, 20.708], [2.695, 1.832, 20.216], [7.981, 6.875, 24.29], [0.979, 5.511, 22.821], [6.195, 7.216, 20.263], [0.976, 4.072, 24.35], [6.32, 5.883, 18.733], [9.744, 3.249, 18.203], [4.402, 3.035, 20.414], [4.478, 4.066, 24.345], [0.984, 4.596, 18.896], [0.981, 0.563, 20.674], [9.736, 1.674, 22.34], [2.731, 8.17, 23.924], [8.112, 4.764, 16.974], [4.469, 8.325, 20.527], [6.254, 3.761, 14.809], [7.933, 8.396, 20.544], [7.978, 4.067, 24.346], [7.943, 5.827, 20.706], [9.732, 9.644, 22.537], [3.055, 8.29, 18.438], [6.212, 8.529, 18.599], [6.229, 4.391, 22.532], [2.753, 7.126, 20.173], [9.766, 5.703, 18.902], [4.481, 6.873, 24.29], [2.729, 6.921, 22.337], [9.74, 6.923, 22.338], [1.149, 5.678, 20.648], [7.979, 5.506, 22.819], [0.913, 8.14, 20.137], [2.727, 4.394, 22.535], [7.98, 0.256, 22.824], [4.482, 9.314, 24.348], [7.978, 9.316, 24.349], [0.982, 9.32, 24.354], [2.988, 1.551, 16.796], [9.822, 6.66, 10.582], [9.523, 0.472, 18.672], [5.175, 9.966, 14.353], [3.888, 4.775, 14.67], [9.449, 7.984, 12.311], [3.126, 6.658, 16.326], [1.234, 4.915, 14.302], [1.213, 4.958, 16.777], [7.561, 7.213, 16.661], [4.892, 3.959, 15.455], [1.583, 4.369, 12.047], [0.992, 4.083, 15.524], [1.159, 8.092, 16.317], [2.913, 3.032, 18.294], [9.114, 8.28, 18.317], [6.943, 1.415, 14.745], [0.849, 9.502, 18.283], [1.816, 2.806, 15.653], [6.179, 0.551, 18.836], [2.804, 8.88, 14.569], [10.002, 3.637, 15.492], [0.218, 9.437, 14.168]]}, "notes_on_the_results": {"known_limit": "Where our DFT code holds a lanthanide's 4f shell in the core, it uses pslibrary's PAW files with an added f projector. That projector was set by agreement with VASP, so a repeat in VASP isn't wholly independent. "}, "run_times": ["melt and quench of 2 cells with the learned potential PET-MAD, 64 runs (166 atoms): 2,110 to 5,185 s each on 4 vCPUs (AMD EPYC, Intel Xeon).", "r²SCAN relaxation in our DFT code, 127 runs (166 atoms): 153 to 1,042 s each on 16 vCPUs (AMD EPYC, Intel Xeon).", "HSE06 single point in our DFT code, 4 runs (166 atoms): 473 to 722 s each on 16 vCPUs (AMD EPYC)."]}